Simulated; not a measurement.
{"formula": "CaInGaF6", "space_group": "P312", "property": "spin–orbit splittings at the band edges", "method": {"name": "r²SCAN with spin–orbit coupling", "program": "dft", "known_error": "In our tests on 11 semiconductors with no atom heavier than tellurium, r²SCAN's split-off energies were typically 5% under the measured ones (in Carrier and Wei, arXiv:cond-mat/0403409), while its gaps are usually too narrow, and its spin splittings have had only one test against measurement (Sakano et al., arXiv:1205.3005)."}, "notes": ["The bands, and so the gap, were made self-consistent with spin–orbit coupling, with no atom moved.", "Coordinates of k are in the reciprocal axes of the conventional cell.", "The remaining notes are on the crystal's structure and ground state.", "The gap of a halide in r²SCAN is typically 25 to 35% too narrow, by our tests."], "structure": {"cell": {"a": 5.667, "c": 5.632}, "sites": [["Ca", "1a", 0, 0, 0], ["In", "1d", "1/3", "2/3", 0.5], ["Ga", "1e", "2/3", "1/3", 0], ["F", "6l", 0.3794, 0.0661, 0.8098]], "relaxed_in": "r²SCAN", "starting_structure": "a calculated one from the Alexandria database"}, "values": {"r²SCAN_gap_without_the_coupling_eV": 4.13, "r²SCAN_gap_with_the_coupling_eV": 4.12, "valence_top_at": "near k = (0.33, 0.33, 0.21)", "conduction_bottom_at": "A", "valence_spin_splitting_meV": 1, "conduction_spin_splitting_meV": 0, "conduction_spin_splitting_coefficient_α_eV_Å": "under 0.05"}, "ground_state": {"method": "r²SCAN", "program": "dft", "energy_above_hull_meV_per_atom": 69, "magnetic_order": "none"}, "notes_on_the_results": {"notes": ["Without the coupling, neither edge is a threefold level that lies clear of the other bands, so no split-off energy is given.", "Spins at the valence edge: the band's two branches lie within 1 meV of each other. The edge is a valley away from the k-points at which time reversal makes them meet, so it has no linear coefficient.", "Spins at the conduction edge: the band's two branches lie within 1 meV of each other. Near A they have no splitting that is linear in k, or one with a coefficient under 0.05 eV Å. The fit gives about 0.043, which is too small to be resolved here."]}, "run_times": {"this_property": ["r²SCAN+SOC single point with band energies (9 atoms, 4×4×4 k-mesh, with a search for the band edges over many further k-points): 36 s on 16 vCPUs (Intel Xeon)."]}}